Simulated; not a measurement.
{"formula": "TlRa2Cu2CmO7", "space_group": "Pmm2", "property": "band gap", "method": {"name": "HSE06, without phonons or spin–orbit coupling", "program": "dft", "known_error": "We have no test on such magnets, and in our tests on four magnetic dioxides of actinides HSE06 missed the measured gap by 0.3 eV on average."}, "notes": ["Whether the gap is direct is judged in the zone of the magnetic cell, which is twice as large as the crystal's primitive cell and folds its bands.", "Spin–orbit coupling, which is left out, may narrow this gap.", "In our tests on 202 insulators with thallium, it took 0.15 eV off the gap in the median, and up to 1.0.", "HSE06 with spin–orbit coupling isn't set up here for magnets.", "The remaining notes are on the crystal's structure and ground state.", "Nearly all the compounds of Cm and Ra from which the hull is built are copies of like elements' compounds, so a missing competing phase is likelier than usual.", "r²SCAN binds monovalent Cu in oxides too weakly against divalent Cu and the metal, by about 0.1 eV for each Cu atom in our test against measurement. So it makes Cu₂O unstable against CuO and Cu, though the real one is stable.", "r²SCAN can choose the wrong magnetic order, or give one to a crystal that really has none."], "caution": "Some of these results are doubtful; see the notes after them.", "values": {"band_gap_eV": 2.09, "gap_type": "indirect", "least_direct_gap_eV": 2.22, "band_gap_with_spin_orbit_eV": null}, "structure": {"cell": {"a": 3.901, "b": 13.059, "c": 3.93}, "sites": [["Tl", "1a", 0, 0, 0], ["Ra", "2h", 0.5, 0.2053, 0.4353], ["Cu", "2g", 0, 0.3751, 0.9358], ["Cm", "1d", 0.5, 0.5, 0.4362], ["O", "1c", 0.5, 0, 0.3196], ["O", "2g", 0, 0.1596, 0.9198], ["O", "2g", 0, 0.385, 0.4358], ["O", "2h", 0.5, 0.3856, 0.9368]], "relaxed_in": "r²SCAN", "starting_structure": "a guess, made by putting other elements into another crystal's structure, with its cell estimated from like compounds, by learned potentials and a fit to DFT's volumes"}, "ground_state": {"method": "r²SCAN", "program": "dft", "energy_above_hull_meV_per_atom": 9, "band_gap_eV": 0.06, "band_gap_with_spin_orbit_eV": 0.0, "magnetic_order": "antiferromagnetic"}, "notes_on_the_results": {"notes": ["HSE06's result is from a start with the d or f orbitals filled another way.", "From the usual start a spin shrank or turned over, and the run ended within 1 meV per atom of it, with no atom moved."]}, "run_times": {"this_property": ["HSE06 single point with band energies, 2 runs (26 atoms, 16 k-points, bands at 1 k-point, spin-polarised): 7.5 to 8.1 min each on 32 vCPUs (Intel Xeon).", "PBEsol+U single point, 2 runs (26 atoms, 9 k-points, spin-polarised): 44 to 50 s each on 4 vCPUs (Intel Xeon).", "PBEsol+U search for the lowest filling of the orbitals (26 atoms, 9 k-points, spin-polarised, light settings): 85 s on 4 vCPUs (Intel Xeon).", "Together these used 8.5 vCPU-hours."]}}